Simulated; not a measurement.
{"series": "Permittivity and gap: perovskite SrMO₃ with 1 Ta for M and 1 N for O in 8 formula units, in the lowest arrangement found, stress-free", "what_changes": "M", "about": "These values are gathered from the members' own records, and the series may have further members that aren't given here. A pair of members is compared in the methods that have both. The methods disagree on it if two put it in opposite orders, each by more than any stated margin, and it's otherwise too close to tell if one is within that margin. Signs are counted likewise. A percentage is null where the mean size is within the margin. Agreement between methods doesn't show that they're right.", "quantities": [{"quantity": "1000 over the mean static permittivity", "methods_and_checks": [{"for": ["Hf", "Zr"], "about": "DFT in VASP at 0 K, in small ordered cells, from structures that the learned potential PET-MAD proposed. Each functional has its own relaxations. A ferroelectric cell's permittivity is that of one frozen domain. So a dopant or strain that makes it more polar can lower it here, and yet raise it at room temperature, by bringing the Curie point nearer. No such permittivity has a check against measurements. Of the checks against measurements that bear on such cells, r²SCAN+rVV10 passed 2 and missed 1, as the members' records say. It missed the check of changes with doping and alloying. A doped cell is one arrangement in one shape of cell, either of which can decide the sign of a change."}, {"for": ["Ti"], "about": "DFT in VASP at 0 K, in small ordered cells, from structures that the learned potential PET-MAD proposed. Each functional has its own relaxations. A ferroelectric cell's permittivity is that of one frozen domain. So a dopant or strain that makes it more polar can lower it here, and yet raise it at room temperature, by bringing the Curie point nearer. No such permittivity has a check against measurements. Of the checks against measurements that bear on such cells, r²SCAN+rVV10 passed 2 and missed 3, as the members' records say. It missed the check of changes with doping and alloying. A doped cell is one arrangement in one shape of cell, either of which can decide the sign of a change. Undoped SrTiO₃ is slightly ferroelectric here in r²SCAN+rVV10 and PBEsol, but not in the LDA, so a change that undoes this can raise its permittivity. The real crystal isn't polar even when cold, because of its ions' quantum motion, which is left out here."}], "members": [{"member": "Hf", "note": "By formal charges, its ions' shifts give a polarisation in µC/cm² of 3 in r²SCAN+rVV10, 2.8 in PBEsol and 2.6 in the LDA. Its own record lists a doubt.", "r²SCAN+rVV10": 32.5, "PBEsol": 29.8, "LDA": 32.2}, {"member": "Ti", "note": "Its own record lists a doubt.", "r²SCAN+rVV10": 4.2, "PBEsol": 5.0}, {"member": "Zr", "note": "By formal charges, its ions' shifts give a polarisation in µC/cm² of 3.8 in r²SCAN+rVV10, 3.7 in PBEsol and 3.4 in the LDA. Its own record lists a doubt.", "r²SCAN+rVV10": 26.7, "PBEsol": 24.1, "LDA": 27.6}]}, {"quantity": "the permittivity between fields of ±1 MV/cm along the most polarisable axis", "methods_and_checks": [{"for": ["Hf", "Zr"], "about": "DFT in VASP at 0 K, in small ordered cells, from structures that the learned potential PET-MAD proposed. Each functional has its own relaxations. For such cells it has no check against measurements. A doped cell is one arrangement in one shape of cell, either of which can decide the sign of a change."}, {"for": ["Ti"], "about": "DFT in VASP at 0 K, in small ordered cells, from structures that the learned potential PET-MAD proposed. Each functional has its own relaxations. Of the checks against measurements that bear on such cells, r²SCAN+rVV10 passed none and missed 1, as the members' records say. A doped cell is one arrangement in one shape of cell, either of which can decide the sign of a change."}], "members": [{"member": "Hf", "note": "Its own record lists a doubt.", "r²SCAN+rVV10": 31.0, "PBEsol": 34.7, "LDA": 32.2}, {"member": "Ti", "note": "The field switches it in every functional. Its own record lists a doubt.", "r²SCAN+rVV10": 199.0, "PBEsol": 218.0}, {"member": "Zr", "note": "Its own record lists a doubt.", "r²SCAN+rVV10": 38.2, "PBEsol": 43.3, "LDA": 38.1}]}, {"quantity": "the gap, in eV", "methods_and_checks": ["DFT in VASP at 0 K, in small ordered cells, from structures that the learned potential PET-MAD proposed. Each functional has its own relaxations, but for the hybrids and any G₀W₀, which are on the r²SCAN+rVV10 structures. Of the checks against measurements that bear on such cells, HSE06 passed 1 and missed none, as the members' records say. A doped cell is one arrangement in one shape of cell, either of which can decide the sign of a change."], "members": [{"member": "Hf", "note": "Its own record lists a doubt.", "r²SCAN+rVV10": 3.59, "PBEsol": 3.06, "LDA": 2.97, "HSE06": 4.61, "dielectric-dependent hybrid": 5.07}, {"member": "Ti", "note": "Its own record lists a doubt.", "r²SCAN+rVV10": 2.05, "PBEsol": 1.74, "LDA": 1.65, "HSE06": 3.05, "dielectric-dependent hybrid": 3.02}, {"member": "Zr", "note": "Its own record lists a doubt.", "r²SCAN+rVV10": 3.31, "PBEsol": 2.78, "LDA": 2.72, "HSE06": 4.32, "dielectric-dependent hybrid": 4.69}], "agreement": {"margin": 0.02, "all methods": {"on_each_member's_sign": {"agree": 3, "disagree": 0}, "on_each_pair's_order": {"agree": 3, "disagree": 0}}, "PBEsol against r²SCAN+rVV10": {"on_each_member's_sign": {"agree": 3, "disagree": 0}, "on_each_pair's_order": {"agree": 3, "disagree": 0}, "mean_difference": -0.457, "mean_absolute_difference_as_percent_of_the_mean_size": 15.3, "mean_absolute_difference_in_changes_between_members_as_percent_of_their_mean_size": 14.3}, "LDA against r²SCAN+rVV10": {"on_each_member's_sign": {"agree": 3, "disagree": 0}, "on_each_pair's_order": {"agree": 3, "disagree": 0}, "mean_difference": -0.537, "mean_absolute_difference_as_percent_of_the_mean_size": 18.0, "mean_absolute_difference_in_changes_between_members_as_percent_of_their_mean_size": 14.3}, "HSE06 against r²SCAN+rVV10": {"on_each_member's_sign": {"agree": 3, "disagree": 0}, "on_each_pair's_order": {"agree": 3, "disagree": 0}, "mean_difference": 1.01, "mean_absolute_difference_as_percent_of_the_mean_size": 33.9, "mean_absolute_difference_in_changes_between_members_as_percent_of_their_mean_size": 1.3}, "dielectric-dependent hybrid against r²SCAN+rVV10": {"on_each_member's_sign": {"agree": 3, "disagree": 0}, "on_each_pair's_order": {"agree": 3, "disagree": 0}, "mean_difference": 1.28, "mean_absolute_difference_as_percent_of_the_mean_size": 42.8, "mean_absolute_difference_in_changes_between_members_as_percent_of_their_mean_size": 33.1}}}]}